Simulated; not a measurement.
{"formula": "NbCr2", "space_group": "Fd-3m", "property": "Bader charges", "method": {"name": "r²SCAN, with Bader's analysis of the density", "program": "our DFT code", "known_error": "In our tests on over 100 crystals, our DFT code's and VASP's mean charges of an element differed by 0.01 e in the median, and by about 0.3 e at most, in perchlorates, where our DFT code's match a calculation with all the electrons."}, "notes": ["A Bader charge is not an oxidation state: in a salt it's usually smaller, and in an alloy it also counts how the atoms share the space.", "Our own script averages the atoms' charges, and gives any maximum of the density on a bond between two like atoms of a non-metal or metalloid to those atoms.", "Electrons between the atoms, as in an electride, count as an atom's unless the density has a maximum there.", "The remaining notes are on the crystal's structure and ground state.", "r²SCAN puts the magnetic metals Cr, Fe and Co too low in energy beside many of their compounds, so one that has been made can seem unstable, most of all where that element is among its competing phases."], "structure": {"origin_choice": 2, "cell": {"a": 6.914}, "sites": [["Nb", "8a", 0.125, 0.125, 0.125], ["Cr", "16d", 0.5, 0.5, 0.5]], "relaxed_in": "r²SCAN", "starting_structure": "a measured one from the Crystallography Open Database"}, "values": {"mean_charges_e": {"Nb": 0.79, "Cr": -0.4}, "mean_basin_volumes_Å3": {"Nb": 14.8, "Cr": 13.3}}, "ground_state": {"method": "r²SCAN", "program": "our DFT code", "energy_above_hull_meV_per_atom": 151, "magnetic_order": "none"}, "run_times": {"this_property": ["Our DFT code, r²SCAN single point with Bader charges (6 atoms, 10×10×10 k-mesh): 24 s on 4 vCPUs (Intel Xeon)."]}}